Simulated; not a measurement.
{"formula": "Sr2FeNbO6", "space_group": "P4/mmm", "property": "effective masses", "method": {"name": "r²SCAN+U without spin–orbit coupling or phonons, as the bare bands' conductivity masses, averaged over each edge's carriers at 300 K", "program": "The DFT code and BoltzTraP2 26.3.1", "known_error": "We have no test on magnets, whose masses depend strongly on the functional and the U."}, "notes": ["A carrier's mass is the harmonic mean over directions.", "The distance to the next band is the least at one k-point, among the states within 0.1 eV of the edge.", "The masses are averaged over magnetic domains.", "The moments are held in their order, which a real crystal may have lost at 300 K. Another order, even of nearly the same energy, can halve or double a heavy mass.", "These masses can depend strongly on the U, and with the same U two codes differed by a quarter in one of our tests. Real carriers in such a crystal may hop as small polarons, which are left out.", "The remaining notes are on the crystal's structure and ground state.", "The crystal lies 25 meV per atom above another structure of this formula, one from OQMD in space group I4/m.", "In our tests on oxides, the gap in r²SCAN with a U missed measured ones by 0.5 eV on average, and was about as often too wide as too narrow.", "r²SCAN+U can choose the wrong magnetic order, or give one to a crystal that really has none."], "structure": {"cell": {"a": 5.63, "c": 3.992}, "sites": [["Sr", "2e", 0, 0.5, 0.5], ["Fe", "1a", 0, 0, 0], ["Nb", "1c", 0.5, 0.5, 0], ["O", "1b", 0, 0, 0.5], ["O", "1d", 0.5, 0.5, 0.5], ["O", "4j", 0.2547, 0.2547, 0]], "relaxed_in": "r²SCAN+U (U = 2.5 eV on Fe)", "starting_structure": "a calculated one from the Alexandria database"}, "values": {"electron_mass_mₑ": 1.6, "electron_masses_by_direction_mₑ": {"in the ab plane": 1.1, "along c": 14}, "electron_density_of_states_mass_mₑ": 2.5, "effective_density_of_conduction_states_at_300_K_per_cm3": 1e+20, "distance_to_the_next_conduction_band_of_its_spin_eV": 0.04, "hole_mass_mₑ": 1.1, "hole_masses_by_direction_mₑ": {"in the ab plane": 6.1, "along c": 0.41}, "hole_density_of_states_mass_mₑ": 3.9, "effective_density_of_valence_states_at_300_K_per_cm3": 1.9e+20, "distance_to_the_next_valence_band_of_its_spin_eV": 0.45}, "ground_state": {"method": "r²SCAN+U", "program": "dft", "energy_above_hull_meV_per_atom": 25, "magnetic_order": "antiferromagnetic"}, "notes_on_the_results": {"notes": ["The magnetic cell is twice as large as the crystal's primitive cell. That folds the bands, so the next band can be the same one, brought from another wavevector."]}, "run_times": {"this_property": ["r²SCAN+U single point with band energies, 6 runs (20 atoms, 160 k-points, spin-polarised): from 25 s (bands at 47 k-points) to 1.8 min (bands at 320 k-points) on 16 vCPUs (AMD EPYC), summing to 4.6 min.", "BoltzTraP2, band interpolation and Boltzmann transport (20 atoms, 8 bands, 806 irreducible k-points): 26 s on 4 vCPUs (AMD EPYC).", "Together these used 75 vCPU-minutes."]}}